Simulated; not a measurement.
{"formula": "La4Sb3S", "space_group": "P2/c", "property": "relaxed structure and formation energy", "method": {"name": "r²SCAN+rVV10", "program": "dft"}, "notes": ["A learned potential took the relaxation's first steps, and DFT finished it. No distortion of lower symmetry was looked for, except any that an order of spins or orbitals brings, so the crystal may be unstable against one.", "The values with spin–orbit coupling rest on a further run, with no atom moved. All the others leave it out.", "The hull is built from a list of measured and predicted phases of these elements, in the same method. Most of those were relaxed by a learned potential and then loosely by DFT, which in a few left the potential's cell as it was.", "The states at the Fermi level are averaged over about 0.1 eV.", "A label such as La1 counts that element's sites, in the structure's order.", "The formation energy is relative to double hcp La, rhombohedral Sb and orthorhombic S₈.", "Our list of phases has no other structure of this formula, so none was compared."], "values": {"formation_energy_eV_per_atom": -1.727, "energy_above_hull_meV_per_atom": 29, "cohesive_energy_eV_per_atom": 5.27, "band_gap_eV": 0.0, "states_at_fermi_level_per_eV_per_atom": 0.3, "unenhanced_sommerfeld_coefficient_mJ_per_K2_per_mol_of_atoms": 0.7, "density_g_per_cm3": 6.1, "volume_Å3_per_atom": 32.43, "magnetic_order": "none", "formation_energy_with_spin_orbit_eV_per_atom": -1.73, "band_gap_with_spin_orbit_eV": 0.0, "states_at_fermi_level_with_spin_orbit_per_eV_per_atom": 0.3, "dimensions_of_bonding": 3, "is_polar": false, "nearest_neighbours_Å": {"La–S": 3.1, "La–Sb": 3.17}, "neighbours": {"La1": "1 S at 3.14 Å and 5 Sb at 3.17 to 3.27 Å", "La2": "2 S at 3.10 and 3.11 Å and 4 Sb at 3.17 to 3.26 Å", "Sb1": "6 La (2 at 3.17, 2 at 3.25 and 2 at 3.27 Å) [octahedron]", "Sb2": "6 La (2 at 3.17, 2 at 3.19 and 2 at 3.26 Å) [octahedron]", "Sb3": "6 La (2 at 3.19, 2 at 3.20 and 2 at 3.21 Å) [octahedron]", "S": "6 La (2 at 3.10, 2 at 3.11 and 2 at 3.14 Å) [SLa₆ octahedron]"}, "lowest_mixture_of_other_formulas": [{"formula": "LaSb", "space_group": "Fm-3m", "share_of_atoms": 0.75, "formation_energy_eV_per_atom": -1.52, "structure_is_from": "the Materials Project"}, {"formula": "LaS", "space_group": "Fm-3m", "share_of_atoms": 0.25, "formation_energy_eV_per_atom": -2.466, "structure_is_from": "the Materials Project"}], "energy_above_that_mixture_meV_per_atom": 29}, "structure": {"cell": {"a": 7.802, "b": 9.027, "c": 7.811, "beta": 109.43}, "sites": [["La", "4g", 0.2542, 0.131, 0.0064], ["La", "4g", 0.2607, 0.381, 0.4985], ["Sb", "2e", 0, 0.1265, 0.25], ["Sb", "2e", 0, 0.6236, 0.25], ["Sb", "2f", 0.5, 0.8731, 0.25], ["S", "2f", 0.5, 0.3782, 0.25]], "relaxed_in": "r²SCAN+rVV10", "before_relaxation": {"source": "a calculated one from the Alexandria database", "space_group": "P2/c", "cell": {"a": 7.825, "b": 9.057, "c": 7.828, "beta": 109.5}, "sites": [["La", "4g", 0.2546, 0.1311, 0.0069], ["La", "4g", 0.2612, 0.3813, 0.4982], ["Sb", "2e", 0, 0.1264, 0.25], ["Sb", "2e", 0, 0.6241, 0.25], ["Sb", "2f", 0.5, 0.8729, 0.25], ["S", "2f", 0.5, 0.3784, 0.25]]}}, "notes_on_the_results": {"notes": ["The relaxed crystal is itself among the listed phases, one from Alexandria.", "No lower state came from starting with parallel spins.", "Its electrons could fill whole bands, but these overlap the next by at least 1.31 eV."], "on_the_method": {"known_error": "On compounds with a large volume per atom in our tests, it missed measured formation enthalpies by 0.06 eV per atom and volumes by 1.7% on average. Its competing phases and elements may have used any of our builds. Put on one zero, their energies agreed within 0.13 meV per atom in nine of ten, but about one magnetic run in fifty ended in another state."}}, "run_times": {"relaxation_and_ground_state": ["The learned potential PET-MAD, first guess at the structure, which DFT may not use (16 atoms): 17 s on 4 vCPUs (AMD EPYC).", "r²SCAN+rVV10 single point (16 atoms, 16 k-points, spin-polarised): 47 s on 4 vCPUs (Intel Xeon).", "r²SCAN+rVV10 single point, 4 runs (16 atoms): from 6 s (60 k-points, light settings) to 21 s (192 k-points) on 16 vCPUs (AMD EPYC), summing to 53 s.", "r²SCAN+rVV10 relaxation (16 atoms, 72 k-points, 4 steps): 29 s on 16 vCPUs (Intel Xeon).", "r²SCAN+rVV10 single point with band energies (16 atoms, 90 k-points, bands at 154 k-points): 31 s on 16 vCPUs (AMD EPYC).", "r²SCAN+rVV10 single point with density of states (16 atoms, 40 k-points, 320-point k-mesh for the density of states): 19 s on 16 vCPUs (AMD EPYC).", "r²SCAN+rVV10+SOC single point with density of states (16 atoms, 40 k-points, 320-point k-mesh for the density of states): 2.1 min on 16 vCPUs (AMD EPYC).", "Together these used 73 vCPU-minutes."]}}